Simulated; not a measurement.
{"material": "amorphous Si₂₉Sn₂₉In₂₆Zn₁₆ oxide", "family": "amorphous oxide semiconductors", "design": {"base": "In", "second": "Sn", "second_percent": 29, "third": "Zn", "third_percent": 16, "fourth": "Si", "fourth_percent": 29}, "nominal_atomic_percent": {"In": 9.59, "O": 63.1, "Si": 10.7, "Sn": 10.7, "Zn": 5.9}, "method": "One cell of this glass, which learned potentials quenched from the melt and DFT then relaxed. One cell's values scatter about the glass's. Springs kept the hot anions from pairing. So fast a quench leaves more disorder than a real glass has, and the composition may really crystallise or unmix. VASP then calculated the cells in r²SCAN+rVV10 at one k-point, without spin. A cell counts as relaxed if no force is over 0.15 eV/Å. A learned potential proposes how the ions follow a strain or a field, and directions in which it slides are pinned. That can leave one cell's modulus a fifth too high. The moduli are Voigt's averages, an upper bound. Neighbours are counted within 1.32 times the cation's usual distance to its three nearest anions, and their means are over the cations. The mean bond length averages each kind of bond's median. The formation energy is from the elements' crystals and molecules, whose runs had their own cutoff and k-meshes, with no correction. The electrons' responses are plain r²SCAN's. ε∞ is from our DFT code, by perturbation theory on a 3×3×3 mesh, with the cells as VASP had relaxed them. The ions' part of κ is VASP's, with Born charges from a finite field at one k-point. The spectrum is VASP's, of independent electrons on a 3×3×3 mesh, with the empty bands raised by HSE06's shift. Tauc's line is fitted where α is 30,000 to 200,000 per cm, and no gap is given where it ends well below the cells' lowest transitions. The index is at 633 nm, from our DFT code's ε∞, with that spectrum's dispersion.", "check_against_measurements": {"summary": "Against measurements on dense films and bulk glasses of oxides and oxynitrides, this method's mean error, and its root-mean-square error in a change, were: density 1% low and 5% (45 cases); Young's modulus 18% low and 21% (29 cases); index 1% high and 3% (34 cases); dielectric constant κ 3% low and 37% (76 cases); Tauc gap 13% low and 23% (31 cases, and 1 with no value). Over amorphous materials of all sorts, they were 1% high and 2% for 50 bond lengths, and 1% high and 13% for 53 coordination numbers. No formation energy or thermal conductivity was compared. Those cases had ε∞ from VASP's finite field at one k-point, so the index and κ with our DFT code's ε∞ haven't been compared with measurements.", "properties": {"density": {"bar": "met", "least_change_taken_as_resolved": "12%"}, "Young's modulus": {"bar": "missed, with an error in a change of 21% (23% among films), against a bar of 11% and 64% for predicting no change", "least_change_taken_as_resolved": "26%"}, "refractive index": {"bar": "missed, with an error in a change of 4.1% among films, against a bar of 3.5% and 19% for predicting no change", "least_change_taken_as_resolved": "7%"}, "dielectric constant κ": {"bar": "missed, with an error in a change of 37% (45% among films), against a bar of 15% and 90% for predicting no change", "least_change_taken_as_resolved": "57%"}, "mean bond length": {"bar": "missed, with an error in a change of 2.7% among films, against a bar of 2% and 22% for predicting no change", "least_change_taken_as_resolved": "4%"}, "mean coordination number": {"bar": "missed, with an error in a change of 13% (15% among films), against a bar of 10% and 69% for predicting no change", "least_change_taken_as_resolved": "17%"}}}, "atoms_in_the_cell": {"In": 10, "O": 65, "Si": 11, "Sn": 11, "Zn": 6}, "density_g_per_cm3": 5.331, "youngs_modulus_gpa": 114.706, "mean_coordination": 5.105, "mean_bond_length_angstrom": 1.986, "formation_energy_ev_per_atom": -2.119, "static_dielectric_constant": 11.007, "refractive_index": 1.909, "bulk_modulus_gpa": 99.009, "shear_modulus_gpa": 43.885, "electronic_dielectric_constant": 3.533, "hse06_gap_between_levels_at_gamma_ev": 3.202, "failures": [], "structure_from_the_learned_potential": {"cubic_cell_side_angstrom": 10.959, "positions_angstrom": {"In": [[5.15, 2.04, 2.974], [2.996, 5.13, 4.185], [0.906, 8.916, 3.933], [3.385, 6.933, 7.633], [6.35, 3.969, 0.504], [8.73, 6.021, 1.34], [5.038, 10.631, 6.804], [5.656, 1.536, 9.406], [4.571, 8.485, 4.522], [0.435, 3.797, 1.009]], "O": [[9.676, 7.407, 9.051], [6.183, 10.936, 2.713], [2.492, 3.711, 0.106], [1.098, 10.921, 3.308], [7.134, 6.489, 4.567], [9.7, 0.352, 2.112], [10.456, 9.549, 0.002], [4.62, 6.372, 3.959], [8.041, 9.58, 3.514], [9.482, 1.089, 6.695], [10.255, 9.03, 5.237], [3.381, 0.92, 2.595], [7.752, 10.518, 0.241], [9.811, 1.375, 9.368], [9.535, 2.838, 0.752], [4.146, 3.418, 4.448], [5.263, 9.188, 0.355], [6.741, 5.54, 2.117], [5.709, 3.778, 9.291], [7.996, 8.298, 6.501], [0.98, 8.318, 1.938], [4.084, 3.57, 7.43], [5.37, 5.969, 7.685], [2.651, 5.63, 6.163], [2.363, 5.776, 9.128], [6.326, 1.317, 7.385], [9.599, 6.482, 5.822], [1.341, 6.812, 4.188], [4.624, 1.423, 0.218], [9.491, 7.163, 2.934], [8.785, 3.601, 4.991], [2.893, 9.674, 4.325], [5.143, 10.463, 8.923], [8.069, 4.879, 10.651], [6.115, 9.819, 5.177], [3.281, 0.789, 7.396], [1.581, 2.655, 7.517], [6.969, 2.524, 2.056], [7.403, 2.177, 10.385], [7.991, 7.922, 0.693], [10.285, 4.572, 2.827], [0.077, 5.321, 7.713], [7.375, 1.175, 4.722], [0.678, 0.126, 7.859], [4.608, 3.717, 1.712], [4.046, 5.959, 0.733], [9.366, 9.929, 8.325], [10.557, 2.143, 3.731], [6.639, 3.998, 6.605], [1.382, 7.831, 10.352], [1.947, 1.485, 4.974], [4.201, 8.038, 9.262], [6.859, 8.517, 9.179], [1.029, 1.79, 1.511], [0.956, 7.795, 7.106], [0.075, 4.039, 9.82], [2.138, 1.512, 9.699], [0.383, 4.149, 5.246], [4.317, 0.796, 4.925], [4.571, 8.412, 6.613], [8.906, 3.493, 7.751], [2.167, 4.819, 2.316], [2.108, 10.131, 0.416], [10.783, 5.911, 0.604], [5.91, 8.035, 2.861]], "Si": [[5.499, 4.343, 7.766], [1.886, 1.144, 8.173], [10.038, 0.472, 8.081], [6.995, 10.702, 4.138], [5.377, 9.059, 9.719], [3.355, 4.593, 1.171], [6.113, 6.439, 3.275], [0.939, 9.019, 0.454], [10.206, 3.643, 4.157], [0.075, 1.057, 2.653], [2.741, 0.393, 4.039]], "Sn": [[2.739, 1.02, 0.595], [0.676, 6.085, 5.987], [9.098, 3.276, 9.76], [8.763, 8.977, 10.114], [7.851, 2.241, 6.392], [6.803, 9.301, 1.585], [8.66, 7.92, 4.544], [9.947, 8.292, 7.186], [3.387, 2.383, 5.993], [8.285, 1.336, 1.112], [0.343, 6.159, 9.546]], "Zn": [[0.386, 6.459, 2.466], [10.783, 3.457, 7.168], [2.245, 3.796, 9.09], [8.057, 5.204, 5.869], [6.44, 7.62, 7.404], [3.167, 7.142, 10.611]]}}, "structure_relaxed_by_dft": {"cubic_cell_side_angstrom": 10.932, "positions_angstrom": {"In": [[5.159, 2.026, 3.009], [2.985, 5.113, 4.192], [0.892, 8.895, 3.906], [3.349, 6.938, 7.614], [6.327, 3.968, 0.514], [8.733, 5.998, 1.363], [5.021, 10.602, 6.785], [5.642, 1.542, 9.369], [4.555, 8.461, 4.505], [0.439, 3.79, 1.002]], "O": [[9.653, 7.378, 9.024], [6.155, 10.91, 2.701], [2.514, 3.672, 0.127], [1.092, 10.895, 3.286], [7.128, 6.477, 4.55], [9.665, 0.341, 2.096], [10.427, 9.498, 0.012], [4.607, 6.344, 3.952], [8.024, 9.565, 3.5], [9.432, 1.068, 6.68], [10.234, 9.035, 5.241], [3.384, 0.918, 2.574], [7.735, 10.488, 0.23], [9.797, 1.385, 9.35], [9.519, 2.832, 0.755], [4.151, 3.418, 4.472], [5.229, 9.17, 0.365], [6.739, 5.509, 2.117], [5.704, 3.799, 9.293], [7.97, 8.275, 6.491], [1.055, 8.297, 1.918], [4.064, 3.531, 7.471], [5.332, 5.966, 7.66], [2.639, 5.584, 6.175], [2.367, 5.743, 9.11], [6.303, 1.324, 7.357], [9.582, 6.47, 5.794], [1.358, 6.806, 4.187], [4.616, 1.448, 0.2], [9.518, 7.194, 2.923], [8.755, 3.6, 4.985], [2.878, 9.653, 4.315], [5.136, 10.444, 8.901], [8.058, 4.881, 10.629], [6.106, 9.789, 5.167], [3.262, 0.763, 7.365], [1.568, 2.628, 7.467], [6.962, 2.519, 2.056], [7.391, 2.171, 10.344], [7.958, 7.879, 0.702], [10.23, 4.582, 2.812], [0.054, 5.315, 7.688], [7.316, 1.204, 4.696], [0.662, 0.1, 7.85], [4.605, 3.701, 1.771], [4.073, 5.922, 0.732], [9.324, 9.901, 8.32], [10.513, 2.144, 3.707], [6.603, 3.996, 6.592], [1.39, 7.81, 10.297], [1.933, 1.491, 4.943], [4.168, 8.025, 9.244], [6.831, 8.488, 9.166], [1.028, 1.795, 1.507], [0.966, 7.779, 7.099], [0.089, 4.022, 9.791], [2.134, 1.528, 9.663], [0.386, 4.141, 5.218], [4.303, 0.797, 4.906], [4.545, 8.394, 6.591], [8.876, 3.49, 7.73], [2.159, 4.815, 2.316], [2.113, 10.124, 0.365], [10.773, 5.902, 0.595], [5.892, 8.008, 2.846]], "Si": [[5.476, 4.346, 7.765], [1.87, 1.123, 8.145], [9.998, 0.464, 8.07], [6.974, 10.683, 4.126], [5.35, 9.039, 9.7], [3.364, 4.567, 1.191], [6.096, 6.414, 3.267], [0.959, 8.998, 0.433], [10.168, 3.644, 4.138], [0.064, 1.054, 2.636], [2.732, 0.391, 4.014]], "Sn": [[2.739, 1.034, 0.587], [0.675, 6.071, 5.97], [9.077, 3.286, 9.738], [8.734, 8.93, 10.098], [7.825, 2.247, 6.373], [6.78, 9.279, 1.576], [8.645, 7.914, 4.53], [9.92, 8.275, 7.172], [3.352, 2.381, 5.991], [8.262, 1.334, 1.097], [0.354, 6.137, 9.514]], "Zn": [[0.44, 6.443, 2.443], [10.758, 3.448, 7.153], [2.31, 3.759, 9.07], [8.025, 5.204, 5.871], [6.409, 7.599, 7.385], [3.162, 7.096, 10.593]]}}, "run_times": ["r²SCAN response to a field in our DFT code, 4 runs (103 atoms): 26 to 37 s each on one H100."]}